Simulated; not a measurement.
{"formula": "Na4MgGe2Se6", "space_group": "C2", "property": "surface energy and band edges", "of": {"face": "(0 0 1)", "termination": "half a plane of Na, with Se at 1.70 Å beneath it as cut"}, "method": {"name": "r²SCAN on a slab, with HSE06 for the band edges that are marked so", "program": "dft", "known_error": "In our tests on ten faces, ionisation energies were on average 0.4 eV off in HSE06 and 0.8 in r²SCAN, and up to 1.1 and 1.7 too low (MgO), and seven faces' affinities 0.3 and 0.4 eV off on average, and up to 0.9 and 1.2; the surface energy is untested."}, "notes": ["The cut leaves half of one plane on each side, and a face that ends in a whole plane can have very different values.", "The cut breaks 19.4 Na–Se (2.94 to 3.14 Å) bonds per nm², for the two new faces together.", "The slab is bare and stoichiometric. A learned potential (PET-OMat) chose its cut and starting positions, from which r²SCAN relaxed it, with its middle held. A reconstruction may have been missed.", "The remaining notes are on the crystal's structure and ground state.", "The gap in r²SCAN is typically 20 to 30% too narrow, by our tests."], "caution": "Some of these results are doubtful; see the notes after them.", "structure": {"cell": {"a": 7.74, "b": 11.987, "c": 7.103, "beta": 106.85}, "sites": [["Na", "2a", 0, 0, 0], ["Na", "2a", 0, 0.3093, 0], ["Na", "2a", 0, 0.6753, 0], ["Na", "2b", 0, 0.8465, 0.5], ["Mg", "2b", 0, 0.485, 0.5], ["Ge", "4c", 0.1627, 0.1617, 0.5562], ["Se", "4c", 0.2255, 0.504, 0.2507], ["Se", "4c", 0.2292, 0.6507, 0.7207], ["Se", "4c", 0.2326, 0.3313, 0.7354]], "relaxed_in": "r²SCAN", "starting_structure": "a calculated one from the Materials Project", "slab": {"atoms": 78, "thickness_A": 20.4, "surface_cell": {"a": 7.74, "b": 11.99, "gamma": 90.0}}}, "values": {"surface_energy_J_per_m2": 0.39, "ionisation_energy_eV": 3.8, "electron_affinity_eV": 1.46, "ionisation_energy_hse06_eV": 4.09, "electron_affinity_hse06_eV": 1.24, "gap_at_face_eV": 2.34, "tensile_surface_stress_averaged_over_directions_N_per_m": -0.3, "outer_atoms_move_out_from_slab_middle_A": {"Na": {"least": -0.73, "greatest": -0.57}}}, "ground_state": {"method": "r²SCAN", "program": "dft", "energy_above_hull_meV_per_atom": 0, "magnetic_order": "none"}, "notes_on_the_results": {"notes": ["Relaxing forms new Na–Na bonds of 3.08 Å.", "It moves Na atoms by up to 2.4 Å, so the values are of a face that has rearranged, and may no longer end as it was cut."]}, "run_times": {"this_property": ["The learned potential PET-OMat, first guess at the structure, which DFT may not use (13 atoms): 10 s on 4 vCPUs (AMD EPYC).", "The learned potential PET-OMat, screening and relaxations of candidate slabs, 5 runs (at most 128 atoms): from 85 s (1 face) to 6.7 min (15 faces) on 16 vCPUs (AMD EPYC), summing to 14 min.", "r²SCAN single point, 18 runs: from 19 s (26 atoms, 36 k-points) to 11 min (130 atoms, 24 k-points, cell with vacuum) on 16 vCPUs (AMD EPYC), summing to 36 min.", "r²SCAN single point, 6 runs: from 18 s (13 atoms, 36 k-points) to 42 s (26 atoms, 24 k-points) on 4 vCPUs (AMD EPYC), summing to 2.9 min.", "r²SCAN relaxation in a fixed cell, 2 runs (6 k-points, cell with vacuum, 5 steps): 62 s (52 atoms) and 1.7 min (78 atoms) on 16 vCPUs.", "r²SCAN single point with band energies (78 atoms, 6 k-points, bands at 14 k-points, cell with vacuum): 2.6 min on 16 vCPUs (AMD EPYC).", "r²SCAN single point with band energies, 2 runs (13 atoms, bands at 1 k-point): 13 s (3×3×3 k-mesh) and 20 s (30 k-points) on 4 vCPUs.", "HSE06 single point with band energies (13 atoms, 30 k-points, bands at 5 k-points): 56 s on 16 vCPUs (AMD EPYC).", "HSE06 single point (52 atoms, 4 k-points, cell with vacuum): 2.4 min on 16 vCPUs (AMD EPYC).", "Together these used 16 vCPU-hours.", "These runs were for 7 cuts of its faces together."]}}